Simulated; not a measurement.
{"layers_of": "Cp", "formula": "C5H5", "series": "Only the coverage changes.", "abbreviations": {"Cp": "cyclopentadienyl, C5H5"}, "face": "Co(0001)", "about": "Part of a network of reactions for the thermal atomic layer deposition of Co on itself. The slab was cut from the crystal at rev-vdW-DF2's lattice (a = 2.478, c = 4.003 Å), and is 6.0 Å thick, with its lowest 50% of atoms held. It's a magnet in rev-vdW-DF2, with up to 1.7 μB on an atom, and the learned potentials that proposed its structures take no spin. In rev-vdW-DF2's tests of this slab with Cl, CO and an adatom, a finer k-mesh than the energies' moved an energy of adsorption by up to 0.02 eV (1.2%), a wider cell (where the site was the same) by 0.01 eV (0.7%), and more held layers by 0.02 eV (0.9%), where the percentages are of those energies' mean size. r²SCAN+rVV10 makes the clean slab a stronger magnet than rev-vdW-DF2 does (1.80 μB an atom against 1.67), and can stand apart on it: counted from CH₄ and H₂, it puts a C atom 0.67 eV higher, against at most 0.13 on the pure metals without spin.", "method": "Plane-wave PAW DFT in our DFT code. rev-vdW-DF2 made the structures and vibrations, from starts that learned potentials proposed, and r²SCAN+rVV10, optB88-vdW and RPBE are single points on those structures. optB88-vdW is close kin to rev-vdW-DF2, so their agreement shows little. RPBE has no dispersion, so it binds large fragments too weakly, to the slab and to each other. A star marks what is adsorbed. Energies are electronic, with no zero-point energy unless they say so. PET-MAD ran with D3 dispersion. The slab is Co100, with its lowest 50 atoms held, in a cell of 1.33 nm² by 25 Å, with a dipole correction. Its k-mesh is 2×2 shifted for structures and 2×2 shifted for energies, which are extrapolated from a Gaussian smearing of 0.2 eV. Each energy had a search for lower electronic states. rev-vdW-DF2's also tested for a magnet, and the other methods have spin only where it found one. Each layer is the lowest that was found with every copy whole and touching the slab, and with no atom of the slab over about 1.8 Å from its site. It has to repeat with the cell, so an order that doesn't fit is missed. Copies may not come within bonding distance, of about 1.25 single bonds, except by metal, Si or B atoms, or as bare P. Nothing here tests a layer against breaking up, or against a compound of the film. The cell holds only a few copies, and some counts can't pack evenly in it. So where the binding jumps, and by how much, depends on the cell as well as on the ligand. ", "known_errors": ["Against 9 binding energies of H, O and small molecules on Ru, Rh and Ir, derived from measurements, the mean absolute error was 0.33 eV (29% of the mean size) in rev-vdW-DF2, 0.49 (43%) in r²SCAN+rVV10, 0.33 (29%) in optB88-vdW and 0.29 (25%) in RPBE. In rev-vdW-DF2, all of them were too strong. RPBE's error is mostly that of NH₃ and two alkanes, which it binds too weakly or not at all. In rev-vdW-DF2, 7 differences between them of over 0.2 eV (0.61 on average) were 25% off, and 100% had the right sign. So rev-vdW-DF2 missed our pass mark (0.2 eV and 25%, with differences under 50% off and 85% right in sign). Trends between faces are barely tested. No measured case had a halogen, a precursor or a large ligand, or was on Mo or a compound.", "Against the 7 densest layers seen in vacuum on Ru and Rh, the mean absolute error was 0.10 of a layer (17% of the mean size) in rev-vdW-DF2, 0.14 (23%) in r²SCAN+rVV10, 0.10 (17%) in optB88-vdW and 0.08 (14%) in RPBE. Ours end where one more molecule binds by under 30 kT, partly at assumed temperatures, and Cl's and Br's were 56% and 31% too dense in rev-vdW-DF2, though slow sticking may limit the measured ones. Against 2 measured falls of binding with coverage on Ru, the mean absolute error was 0.18 eV (41% of the mean size) in rev-vdW-DF2, 0.15 (34%) in r²SCAN+rVV10, 0.18 (40%) in optB88-vdW and 0.07 (16%) in RPBE. So rev-vdW-DF2 met our pass mark (20% in the layers, and 0.2 eV and 50% in the falls). No measured case was of a large ligand, or on Mo or a compound.", "For 42 random fragments and faces, a search twice as long from another seed differed by 0.010 eV a copy on average over 216 counts (4% of their mean change with coverage), and 0.24 at worst, where no atom of the slab had moved by over 0.8 Å. Where one had, it was 0.037 eV a copy on average over 69 counts (11% of their mean change with coverage), and 0.23 at worst.", "In 54 random cases with no spin in the narrower cells, VASP's r²SCAN+rVV10 gave the changes in a copy's mean energy with coverage within 0.011 eV of this program's on average (2.4% of their mean size), and 0.05 eV at worst."], "search": "At each count the learned potential PET-MAD began 64 to 96 relaxations, of ordered and random arrangements and of changes to the lowest. Another learned potential also ranked the lowest, with short anneals. DFT relaxed up to 4 of each count, and a lower one may exist.", "reaction": "5 CH4(g) → (Cp)* + 7.5 H2(g)", "how_to_read": "A further copy's energy is the mean for those added since the row before. Structures have z from the clean slab's highest atom, and leave out H. Distances between copies leave out H.", "clean_face_in_rev-vdW-DF2": {"sides_Å": [[12.39, 0.0], [-6.2, 10.73]], "repeats_of_its_smallest_cell": 25, "work_function_eV": 5.22, "highest_atoms_Å": "Co 0.00 1.43 -1.94; Co -1.24 3.58 -1.94; Co -2.48 5.72 -1.94; Co -3.72 7.87 -1.94; Co -4.96 10.02 -1.94; Co 2.48 1.43 -1.94; Co 1.24 3.58 -1.94; Co 0.00 5.72 -1.94; Co -1.24 7.87 -1.94; Co -2.48 10.02 -1.94; Co 4.95 1.43 -1.94; Co 3.72 3.58 -1.94; Co 2.48 5.72 -1.94; Co 1.24 7.87 -1.94; Co 0.00 10.02 -1.94; Co 7.43 1.43 -1.94; Co 6.19 3.58 -1.94; Co 4.95 5.72 -1.94; Co 3.72 7.87 -1.94; Co 2.48 10.02 -1.94; Co 9.91 1.43 -1.94; Co 8.67 3.58 -1.94; Co 7.43 5.72 -1.94; Co 6.19 7.87 -1.94; Co 4.95 10.02 -1.94; Co 1.24 0.72 0.00; Co 0.00 2.86 0.00; Co -1.24 5.01 0.00; Co -2.48 7.16 0.00; Co -3.72 9.30 0.00; Co 3.71 0.72 0.00; Co 2.48 2.86 0.00; Co 1.24 5.01 0.00; Co 0.00 7.16 0.00; Co -1.24 9.30 0.00; Co 6.19 0.72 0.00; Co 4.95 2.86 0.00; Co 3.71 5.01 0.00; Co 2.48 7.16 0.00; Co 1.24 9.30 0.00; Co 8.67 0.72 0.00; Co 7.43 2.86 0.00; Co 6.19 5.01 0.00; Co 4.95 7.16 0.00; Co 3.71 9.30 0.00; Co 11.15 0.72 0.00; Co 9.91 2.86 0.00; Co 8.67 5.01 0.00; Co 7.43 7.16 0.00; Co 6.19 9.30 0.00"}, "layers": [{"copies": 1, "per_nm²": 0.8, "each_further_copy_eV": {"rev-vdW-DF2": 4.25, "r²SCAN+rVV10": 4.93, "optB88-vdW": 4.37, "RPBE": 6.28, "range": "2.03 eV, 41% of their mean size (0.68 eV without RPBE)", "signs": "agree"}, "in_rev-vdW-DF2": {"copies_by_their_bonds": {"C to 1 Co (×4); C to 2 Co": 1}, "bonds_to_the_slab_Å": {"C–Co": "2.02 to 2.32"}, "mean_bader_charge_e": -0.44, "work_function_eV": 4.55, "moment_of_the_cell_μB": {"clean": 165.6, "with_it": 164.06}, "largest_move_of_a_slab_atom_Å": 0.12, "structure_Å": "C 3.41 5.24 2.02; C 4.72 5.87 1.94; C 4.55 7.32 2.02; C 3.11 7.59 2.05; C 2.41 6.33 2.05"}}, {"copies": 2, "per_nm²": 1.5, "each_further_copy_eV": {"rev-vdW-DF2": 4.38, "r²SCAN+rVV10": 5.07, "optB88-vdW": 4.49, "RPBE": 6.46, "range": "2.08 eV, 41% of their mean size (0.69 eV without RPBE)", "signs": "agree"}, "mean_of_all_copies_eV": {"rev-vdW-DF2": 4.32, "r²SCAN+rVV10": 5.0, "optB88-vdW": 4.43, "RPBE": 6.37}, "in_rev-vdW-DF2": {"copies_by_their_bonds": {"C to 1 Co (×4); C to 2 Co": 2}, "bonds_to_the_slab_Å": {"C–Co": "2.01 to 2.37"}, "to_the_nearest_other_copy_Å": "4.33", "mean_bader_charge_e": -0.51, "work_function_eV": 4.07, "moment_of_the_cell_μB": {"clean": 165.6, "with_it": 162.45}, "largest_move_of_a_slab_atom_Å": 0.13, "structure_Å": "C -0.08 1.16 1.94; C -1.21 0.23 2.02; C -0.65 -1.13 2.05; C 0.79 -1.03 2.04; C 1.16 0.39 2.01; C 7.37 2.43 2.02; C 6.18 3.27 1.94; C 4.99 2.42 2.01; C 5.47 1.02 2.04; C 6.91 1.03 2.05"}}, {"copies": 3, "per_nm²": 2.3, "each_further_copy_eV": {"rev-vdW-DF2": 4.48, "r²SCAN+rVV10": 5.34, "optB88-vdW": 4.58, "RPBE": 6.63, "range": "2.15 eV, 41% of their mean size (0.86 eV without RPBE)", "signs": "agree"}, "mean_of_all_copies_eV": {"rev-vdW-DF2": 4.37, "r²SCAN+rVV10": 5.11, "optB88-vdW": 4.48, "RPBE": 6.46}, "in_rev-vdW-DF2": {"copies_by_their_bonds": {"C to 1 Co (×4); C to 2 Co": 3}, "bonds_to_the_slab_Å": {"C–Co": "2.01 to 2.35"}, "to_the_nearest_other_copy_Å": "3.72 to 4.30", "mean_bader_charge_e": -0.56, "work_function_eV": 3.71, "moment_of_the_cell_μB": {"clean": 165.6, "with_it": 160.71}, "largest_move_of_a_slab_atom_Å": 0.12, "structure_Å": "C -0.32 7.42 2.01; C -1.32 8.51 2.04; C -0.62 9.77 2.03; C 0.83 9.50 2.00; C 0.99 8.05 1.93; C 6.21 4.59 2.01; C 6.68 3.19 2.03; C 8.12 3.19 2.04; C 8.59 4.59 2.00; C 7.40 5.43 1.93; C -0.61 2.48 2.07; C -1.11 1.09 2.02; C 0.06 0.22 1.92; C 1.26 1.05 2.02; C 0.83 2.45 2.06"}}, {"copies": 4, "per_nm²": 3.0, "each_further_copy_eV": {"rev-vdW-DF2": 4.73, "r²SCAN+rVV10": 5.72, "optB88-vdW": 4.84, "RPBE": 7.19, "range": "2.46 eV, 44% of their mean size (0.99 eV without RPBE)", "signs": "agree"}, "mean_of_all_copies_eV": {"rev-vdW-DF2": 4.46, "r²SCAN+rVV10": 5.26, "optB88-vdW": 4.57, "RPBE": 6.64}, "in_rev-vdW-DF2": {"copies_by_their_bonds": {"C to 1 Co (×5)": 2, "C to 1 Co (×4); C to 2 Co": 2}, "bonds_to_the_slab_Å": {"C–Co": "2.02 to 2.33"}, "to_the_nearest_other_copy_Å": "3.35 to 3.53", "mean_bader_charge_e": -0.6, "work_function_eV": 3.59, "moment_of_the_cell_μB": {"clean": 165.6, "with_it": 159.49}, "largest_move_of_a_slab_atom_Å": 0.13, "structure_Å": "C 1.06 6.09 1.98; C 1.94 4.94 2.03; C 3.33 5.40 2.02; C 3.29 6.86 1.97; C 1.91 7.30 1.98; C -4.36 7.72 2.02; C -2.93 7.36 2.01; C -2.87 5.90 1.94; C -4.22 5.36 2.00; C -5.14 6.51 2.03; C -0.77 2.96 2.02; C -2.15 2.45 2.02; C -2.04 0.99 1.97; C -0.65 0.61 1.97; C 0.15 1.85 1.98; C 5.45 2.50 2.01; C 6.33 1.33 2.05; C 5.52 0.14 2.03; C 4.10 0.54 2.01; C 4.08 2.00 1.93"}}, {"copies": 5, "per_nm²": 3.8, "each_further_copy_eV": {"rev-vdW-DF2": 7.42, "r²SCAN+rVV10": 7.68, "optB88-vdW": 7.32, "RPBE": 9.32, "range": "2.00 eV, 25% of their mean size (0.36 eV without RPBE)", "signs": "agree"}, "mean_of_all_copies_eV": {"rev-vdW-DF2": 5.05, "r²SCAN+rVV10": 5.75, "optB88-vdW": 5.12, "RPBE": 7.18}, "in_rev-vdW-DF2": {"copies_by_their_bonds": {"C to 1 Co (×5)": 3, "C to 2 Co; H to 1 Co": 1, "C to 3 Co; H to 1 Co": 1}, "bonds_to_the_slab_Å": {"C–Co": "2.00 to 2.33", "H–Co": "1.74 to 1.80"}, "to_the_nearest_other_copy_Å": "3.03 to 3.25", "mean_bader_charge_e": -0.54, "work_function_eV": 3.88, "moment_of_the_cell_μB": {"clean": 165.6, "with_it": 160.41}, "largest_move_of_a_slab_atom_Å": 0.12, "structure_Å": "C 2.89 4.92 2.00; C 2.99 6.38 1.92; C 1.64 6.94 1.88; C 0.70 5.81 1.87; C 1.47 4.59 1.97; C -2.77 4.99 1.89; C -2.05 3.78 2.26; C -1.40 4.00 3.48; C -1.72 5.32 3.91; C -2.55 5.92 2.98; C -1.70 11.23 1.99; C -3.06 10.74 1.99; C -3.03 9.28 2.01; C -1.62 8.88 2.01; C -0.80 10.07 1.97; C 6.06 4.79 2.49; C 5.97 3.50 1.79; C 6.98 2.65 2.42; C 7.59 3.38 3.46; C 7.03 4.67 3.49; C 5.37 11.31 2.03; C 3.97 10.94 1.94; C 3.85 9.49 1.99; C 5.22 8.96 2.01; C 6.14 10.06 2.06"}}], "denser_layers": "The search stopped once further copies bound over 3.5 eV more weakly than a lone one on PET-MAD. The last rows may lie past any real saturation.", "lower_structures": ["In rev-vdW-DF2, with 5 in the cell, a start in which a copy rose out of contact with the slab ended 0.73 eV a cell lower, so that layer is at best metastable."], "whether_the_methods_agree_on_further_copies": {"margin_eV": 0.05, "on_each_member's_sign": {"agree": 5, "disagree": 0}, "on_each_pair's_order": {"agree": 10, "disagree": 0}}, "doubts": ["Some of these results are doubtful; see the notes after them."], "notes_on_the_results": {"doubts": ["The layer of 2 changes the cell's moment by -3.2 μB in rev-vdW-DF2, but by +0.1 in r²SCAN+rVV10, so their magnetic states may differ.", "The layer of 3 changes the cell's moment by -4.9 μB in rev-vdW-DF2, but by +0.3 in r²SCAN+rVV10, so their magnetic states may differ.", "The layer of 4 changes the cell's moment by -6.1 μB in rev-vdW-DF2, but by -0.5 in r²SCAN+rVV10, so their magnetic states may differ.", "The layer of 5 changes the cell's moment by -5.2 μB in rev-vdW-DF2, but by +0.4 in r²SCAN+rVV10, so their magnetic states may differ."]}, "run_times": ["a search for a fragment's layers with the learned potential PET-MAD (150 atoms): 2,434 s on 16 vCPUs (Intel Xeon).", "anneals by molecular dynamics, and relaxations with a learned potential, and not DFT, 5 runs (110 to 150 atoms): 92 to 176 s each on one shared H100.", "relaxations with a learned potential, and not DFT, 5 runs (110 to 150 atoms): 1 to 4 s each on one shared H100.", "rev-vdW-DF2 relaxation of a slab in our DFT code, 22 runs (100 to 150 atoms): 225 to 3,641 s each on 16 vCPUs (AMD EPYC, Intel Xeon).", "rev-vdW-DF2 single point on a slab in our DFT code, with a search for lower electronic states, 7 runs (100 to 150 atoms): 338 to 685 s each on 16 vCPUs (AMD EPYC, Intel Xeon).", "r²SCAN+rVV10 single point on a slab in our DFT code, with a search for lower electronic states, 6 runs (100 to 150 atoms): 458 to 848 s each on 16 vCPUs (AMD EPYC, Intel Xeon).", "optB88-vdW single point on a slab in our DFT code, with a search for lower electronic states, 6 runs (100 to 150 atoms): 289 to 2,229 s each on 16 vCPUs (AMD EPYC, Intel Xeon).", "RPBE single point on a slab in our DFT code, with a search for lower electronic states, 6 runs (100 to 150 atoms): 274 to 1,082 s each on 16 vCPUs (AMD EPYC, Intel Xeon)."]}